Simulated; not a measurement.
{"material": "amorphous Ta₈₄W₁₆ oxide", "family": "optical oxide films and glasses", "design": {"base": "Ta", "second": "W", "second_percent": 16, "third": null, "third_percent": 0, "fourth": null, "fourth_percent": 0}, "nominal_atomic_percent": {"O": 72.07, "Ta": 23.46, "W": 4.47}, "method": "One cell of this glass, which learned potentials quenched from the melt and DFT then relaxed. One cell's values scatter about the glass's. Springs kept the hot anions from pairing. So fast a quench leaves more disorder than a real glass has, and the composition may really crystallise or unmix. VASP then calculated the cells in r²SCAN+rVV10 at one k-point, without spin. A learned potential proposes how the ions follow a strain or a field, and directions in which it slides are pinned. That can leave one cell's modulus a fifth too high. The moduli are Voigt's averages, an upper bound. Neighbours are counted within 1.32 times the cation's usual distance to its three nearest anions, and their means are over the cations. The mean bond length averages each kind of bond's median. The formation energy is from the elements' crystals and molecules, with no correction. The electrons' responses are plain r²SCAN's. The spectrum is of independent electrons on a finer mesh, with the empty bands raised by HSE06's shift. Tauc's line is fitted where α is 30,000 to 200,000 per cm, and no gap is given where it ends well below the cells' lowest transitions. The index is at 633 nm, from ε∞ in a finite field, with that spectrum's dispersion.", "check_against_measurements": {"summary": "Against measurements on dense films and bulk glasses of oxides and oxynitrides, this method's mean error, and its root-mean-square error in a change, were: density 1% low and 5% (45 cases); Young's modulus 18% low and 21% (29 cases); index 1% high and 3% (34 cases); dielectric constant κ 3% low and 37% (76 cases); Tauc gap 13% low and 23% (31 cases, and 1 with no value). Over amorphous materials of all sorts, they were 1% high and 2% for 50 bond lengths, and 1% high and 13% for 53 coordination numbers. No formation energy or thermal conductivity was compared.", "properties": {"density": {"bar": "met", "least_change_taken_as_resolved": "12%"}, "Young's modulus": {"bar": "missed, with an error in a change of 21% (23% among films), against a bar of 11% and 64% for predicting no change", "least_change_taken_as_resolved": "26%"}, "refractive index": {"bar": "missed, with an error in a change of 4.1% among films, against a bar of 3.5% and 19% for predicting no change", "least_change_taken_as_resolved": "7%"}, "dielectric constant κ": {"bar": "missed, with an error in a change of 37% (45% among films), against a bar of 15% and 90% for predicting no change", "least_change_taken_as_resolved": "57%"}, "Tauc gap": {"bar": "missed, with an error in a change of 23%, against a bar of 9% and 39% for predicting no change", "least_change_taken_as_resolved": "26%"}, "mean bond length": {"bar": "missed, with an error in a change of 2.7% among films, against a bar of 2% and 22% for predicting no change", "least_change_taken_as_resolved": "4%"}, "mean coordination number": {"bar": "missed, with an error in a change of 13% (15% among films), against a bar of 10% and 69% for predicting no change", "least_change_taken_as_resolved": "17%"}}}, "atoms_in_the_cell": {"O": 75, "Ta": 24, "W": 5}, "density_g_per_cm3": 6.766, "youngs_modulus_gpa": 76.649, "mean_coordination": 5.552, "mean_bond_length_angstrom": 1.936, "formation_energy_ev_per_atom": -2.856, "bulk_modulus_gpa": 70.94, "shear_modulus_gpa": 29.035, "failures": [], "structure_from_the_learned_potential": {"cubic_cell_side_angstrom": 11.688, "positions_angstrom": {"O": [[10.263, 8.738, 2.353], [10.745, 2.326, 5.11], [11.619, 9.886, 8.042], [3.846, 1.625, 6.924], [8.733, 9.379, 10.517], [8.962, 10.18, 4.937], [7.615, 8.898, 1.586], [4.1, 4.929, 0.053], [1.312, 1.073, 7.605], [4.546, 11.471, 9.228], [10.375, 5.049, 10.336], [3.065, 10.795, 6.96], [7.587, 4.046, 11.017], [6.022, 0.593, 11.329], [1.055, 3.43, 6.526], [8.133, 1.724, 0.658], [3.54, 9.85, 4.14], [8.912, 11.18, 2.421], [2.973, 6.137, 2.68], [0.539, 4.297, 8.755], [3.46, 7.319, 5.172], [3.382, 4.382, 6.357], [3.277, 0.232, 11.594], [8.683, 7.579, 4.172], [8.222, 1.121, 4.621], [0.952, 10.12, 11.553], [11.429, 5.7, 1.79], [10.14, 2.618, 9.063], [1.418, 3.706, 11.007], [6.355, 0.857, 2.738], [8.591, 4.956, 5.607], [0.906, 3.265, 2.584], [5.97, 6.993, 0.242], [4.743, 7.954, 2.553], [3.128, 2.603, 0.841], [0.516, 7.726, 0.417], [1.189, 0.799, 1.58], [3.092, 7.292, 0.243], [5.601, 11.636, 5.164], [10.479, 7.674, 8.933], [0.252, 1.244, 10.368], [3.079, 4.608, 9.044], [1.437, 7.93, 9.257], [1.439, 6.339, 7.234], [8.335, 9.206, 7.534], [11.366, 6.884, 4.037], [5.942, 2.932, 1.197], [9.824, 11.677, 9.237], [3.454, 9.49, 10.755], [7.582, 1.839, 9.522], [10.351, 4.563, 4.093], [0.973, 11.508, 5.149], [1.566, 8.466, 2.997], [3.829, 3.245, 3.345], [8.734, 6.847, 0.059], [9.811, 2.325, 2.871], [5.57, 5.297, 2.529], [6.769, 9.994, 3.797], [10.72, 0.803, 7.092], [4.994, 10.422, 1.489], [7.747, 0.133, 7.209], [10.562, 3.309, 0.392], [2.129, 2.048, 4.659], [6.152, 9.474, 10.778], [2.985, 1.98, 9.485], [5.583, 3.053, 4.989], [5.17, 2.923, 10.392], [10.596, 7.091, 6.541], [8.67, 2.625, 6.718], [9.019, 4.735, 1.806], [7.606, 3.244, 3.476], [1.181, 8.745, 6.105], [3.623, 0.618, 3.029], [1.838, 11.263, 9.372], [7.522, 7.298, 9.462]], "Ta": [[11.33, 3.403, 10.288], [1.896, 8.437, 11.001], [8.288, 1.222, 2.448], [8.907, 1.398, 8.181], [1.456, 0.197, 11.512], [7.482, 11.319, 5.442], [2.206, 10.172, 5.493], [0.558, 1.662, 5.877], [5.118, 11.179, 3.283], [2.407, 2.075, 2.474], [3.822, 2.836, 5.445], [0.0, 7.564, 2.254], [3.293, 3.54, 10.795], [11.605, 11.678, 8.627], [7.382, 8.239, 11.586], [4.834, 10.696, 11.312], [9.831, 6.356, 4.995], [9.009, 5.019, 11.679], [8.984, 3.201, 4.919], [8.579, 9.344, 3.251], [0.265, 7.99, 7.672], [10.844, 3.95, 2.264], [4.489, 6.389, 1.199], [5.774, 3.523, 2.934]], "W": [[3.202, 0.55, 8.398], [1.894, 4.679, 7.645], [6.697, 2.27, 11.106], [8.8, 8.414, 8.988], [3.23, 7.713, 3.522]]}}, "structure_relaxed_by_dft": {"cubic_cell_side_angstrom": 11.661, "positions_angstrom": {"O": [[10.288, 8.769, 2.362], [10.714, 2.257, 5.043], [11.574, 9.853, 8.041], [3.838, 1.597, 6.933], [8.726, 9.379, 10.518], [8.991, 10.189, 4.911], [7.598, 8.862, 1.603], [4.031, 4.929, 0.081], [1.311, 1.024, 7.577], [4.545, 11.418, 9.197], [10.36, 5.095, 10.288], [3.034, 10.723, 6.949], [7.578, 4.064, 11.015], [5.99, 0.615, 11.29], [1.047, 3.384, 6.479], [8.125, 1.72, 0.608], [3.579, 9.839, 4.109], [8.879, 11.165, 2.387], [2.978, 6.128, 2.746], [0.528, 4.275, 8.682], [3.473, 7.42, 5.237], [3.372, 4.358, 6.301], [3.26, 0.205, 11.591], [8.657, 7.575, 4.148], [8.194, 1.114, 4.595], [0.951, 10.093, 11.533], [11.452, 5.703, 1.812], [10.083, 2.628, 9.044], [1.404, 3.724, 10.951], [6.324, 0.882, 2.718], [8.511, 4.947, 5.523], [0.908, 3.256, 2.611], [5.975, 6.944, 0.249], [4.793, 7.926, 2.585], [3.081, 2.569, 0.816], [0.528, 7.704, 0.431], [1.152, 0.764, 1.623], [3.109, 7.337, 0.337], [5.575, 11.64, 5.146], [10.458, 7.654, 8.947], [0.246, 1.25, 10.338], [3.065, 4.585, 9.003], [1.445, 7.891, 9.229], [1.437, 6.319, 7.185], [8.343, 9.219, 7.516], [11.33, 6.896, 4.046], [5.91, 2.927, 1.152], [9.762, 11.646, 9.216], [3.452, 9.468, 10.712], [7.535, 1.867, 9.467], [10.367, 4.544, 4.129], [0.978, 11.437, 5.124], [1.602, 8.497, 3.038], [3.811, 3.224, 3.329], [8.765, 6.864, 0.062], [9.774, 2.342, 2.838], [5.559, 5.266, 2.543], [6.774, 9.986, 3.822], [10.681, 0.822, 7.091], [5.004, 10.394, 1.477], [7.698, 0.145, 7.195], [10.515, 3.382, 0.389], [2.14, 1.994, 4.642], [6.149, 9.447, 10.741], [2.961, 1.944, 9.488], [5.583, 3.005, 4.956], [5.159, 2.962, 10.326], [10.544, 7.03, 6.558], [8.655, 2.621, 6.677], [9.01, 4.786, 1.847], [7.587, 3.224, 3.431], [1.125, 8.705, 6.09], [3.615, 0.602, 3.014], [1.821, 11.219, 9.365], [7.505, 7.287, 9.443]], "Ta": [[11.29, 3.444, 10.229], [1.903, 8.42, 10.977], [8.245, 1.232, 2.414], [8.871, 1.392, 8.155], [1.438, 0.204, 11.504], [7.464, 11.278, 5.426], [2.2, 10.096, 5.462], [0.544, 1.621, 5.856], [5.099, 11.129, 3.284], [2.38, 2.04, 2.475], [3.82, 2.785, 5.421], [0.048, 7.574, 2.284], [3.276, 3.521, 10.764], [11.565, 11.642, 8.626], [7.372, 8.212, 11.564], [4.842, 10.687, 11.272], [9.782, 6.335, 4.99], [9.022, 5.019, 0.014], [8.963, 3.173, 4.883], [8.598, 9.337, 3.234], [0.259, 7.946, 7.666], [10.832, 3.969, 2.283], [4.496, 6.363, 1.224], [5.746, 3.475, 2.912]], "W": [[3.178, 0.518, 8.379], [1.908, 4.655, 7.589], [6.68, 2.3, 11.065], [8.786, 8.414, 8.983], [3.27, 7.72, 3.55]]}}, "run_times": ["melt and quench on the learned potential PET-MAD-S 1.6, 2 runs (100 atoms): 4,443 to 10,990 s each on 4 vCPUs (AMD EPYC, Intel Xeon).", "r²SCAN+rVV10 relaxation in VASP, 6 runs (100 to 104 atoms): 941 to 2,565 s each on 16 vCPUs (AMD EPYC, Intel Xeon).", "r²SCAN response to a field in VASP, 4 runs (100 to 104 atoms): 1,861 to 4,256 s each on 16 vCPUs (AMD EPYC, Intel Xeon).", "r²SCAN response to a field in VASP (again, by damped steps, as the Born charges had missed their sum rule) (100 atoms): 2,535 s on 16 vCPUs (AMD EPYC).", "r²SCAN+rVV10 force constants in VASP, 4 runs (100 to 104 atoms): 682 to 978 s each on 16 vCPUs (AMD EPYC).", "r²SCAN+rVV10 elastic constants in VASP, 6 runs (100 to 104 atoms): 935 to 2,209 s each on 16 vCPUs (AMD EPYC, Intel Xeon).", "HSE06 levels in VASP, 4 runs (100 to 104 atoms): 262 to 419 s each on 16 vCPUs (AMD EPYC, Intel Xeon).", "r²SCAN optical spectrum in VASP, 4 runs (100 to 104 atoms): 561 to 1,188 s each on 16 vCPUs (AMD EPYC, Intel Xeon).", "melt and quench on the learned potential PET-MAD-S 1.6 (with VASP's single points, to correct its pressure), 4 runs (100 to 104 atoms): 3,994 to 8,445 s each on 4 vCPUs (AMD EPYC, Intel Xeon)."]}